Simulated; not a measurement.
{"series": "A free film of monoclinic (P2₁/c) ZrO2 with (010) faces, 6 layers of cations thick, at its crystal's own lattice, with both faces ended alike", "what_changes": "the ending", "about": "These values are gathered from the members' own records, and the series may have further members that aren't given here. A pair of members is compared in the methods that have both. The methods disagree on it if two put it in opposite orders, each by more than any stated margin, and it's otherwise too close to tell if one is within that margin. Signs are counted likewise. A percentage is null where the mean size is within the margin. Agreement between methods doesn't show that they're right.", "quantities": [{"quantity": "the film's gap, in eV", "methods_and_checks": [{"for": ["bare"], "about": "Single points, in VASP unless another code is named, on r²SCAN+rVV10 structures that the learned potential PET-MAD searched, at 0 K with static nuclei. One-shot HSE06 is HSE06's energy and levels on r²SCAN+rVV10's orbitals, without self-consistency. The crystals' ionisation energies in HSE06, one-shot or self-consistent, against 9 from photoemission on oxides and GaN: 7% off on average (our mark is 10%), and 3 are too large in size; the changes between them are 71% off (mark 50%), and 24 of 27 go the right way. This missed our marks. A search with twice the effort, from another seed, found a lower form, by over 0.02 J/m², in 0 of 40 bare films that keep their phase. The largest gain was 0.00 J/m², or 0% of their mean surface energy. The records give the forms so found, but a film with no such start may have missed as much. One-shot gaps are wider than self-consistent ones by 10% in TiO2, 32% in CeO2, and within 5% of them in our other compounds that had both."}, {"for": ["1 × (H2O taken up) on each face", "2 × (H2O taken up) on each face", "3 × (H2O taken up) on each face", "4 × (H2O taken up) on each face", "1 × (HF taken up) on each face", "2 × (HF taken up) on each face", "1 × (HCl taken up) on each face", "2 × (HCl taken up) on each face", "1 × (NH3 taken up) on each face", "2 × (NH3 taken up) on each face", "1 × (O replaced by NH) on each face", "2 × (O replaced by NH) on each face"], "about": "Single points, in VASP unless another code is named, on r²SCAN+rVV10 structures that the learned potential PET-MAD searched, at 0 K with static nuclei. One-shot HSE06 is HSE06's energy and levels on r²SCAN+rVV10's orbitals, without self-consistency. The crystals' ionisation energies in HSE06, one-shot or self-consistent, against 9 from photoemission on oxides and GaN: 7% off on average (our mark is 10%), and 3 are too large in size; the changes between them are 71% off (mark 50%), and 24 of 27 go the right way. This missed our marks. A search with twice the effort, from another seed, found a lower form, by over 0.02 J/m², in 3 of 34 films with an ending or moved ions that keep their phase. The largest gain was 0.09 J/m², or 8% of their mean surface energy. The records give the forms so found, but a film with no such start may have missed as much. With hydrogen on the faces, the levels depend on which of several nearly tied arrangements is lowest. In 33 of our first 94 watered films with several forms, those within 0.1 eV of each other differed by over 0.5 eV in the vacuum's step, and by up to 1.9 eV, or 30% of an ionisation energy. One-shot gaps are wider than self-consistent ones by 10% in TiO2, 32% in CeO2, and within 5% of them in our other compounds that had both."}, {"for": ["1 × (O replaced by 2 F) on each face", "2 × (O replaced by 2 F) on each face", "1 × (O replaced by 2 Cl) on each face", "1 × (3 O replaced by 2 N) on each face", "1 × (O added as a peroxide) on each face", "2 × (O added as a peroxide) on each face"], "about": "Single points, in VASP unless another code is named, on r²SCAN+rVV10 structures that the learned potential PET-MAD searched, at 0 K with static nuclei. One-shot HSE06 is HSE06's energy and levels on r²SCAN+rVV10's orbitals, without self-consistency. The crystals' ionisation energies in HSE06, one-shot or self-consistent, against 9 from photoemission on oxides and GaN: 7% off on average (our mark is 10%), and 3 are too large in size; the changes between them are 71% off (mark 50%), and 24 of 27 go the right way. This missed our marks. A search with twice the effort, from another seed, found a lower form, by over 0.02 J/m², in 3 of 34 films with an ending or moved ions that keep their phase. The largest gain was 0.09 J/m², or 8% of their mean surface energy. The records give the forms so found, but a film with no such start may have missed as much. One-shot gaps are wider than self-consistent ones by 10% in TiO2, 32% in CeO2, and within 5% of them in our other compounds that had both."}], "members": [{"member": "bare", "r²SCAN+rVV10": 4.01, "one-shot HSE06": 5.22, "HSE06": 5.13}, {"member": "1 × (H2O taken up) on each face", "r²SCAN+rVV10": 4.34, "one-shot HSE06": 5.54, "HSE06": 5.44}, {"member": "2 × (H2O taken up) on each face", "r²SCAN+rVV10": 4.27, "one-shot HSE06": 5.45, "HSE06": 5.35}, {"member": "3 × (H2O taken up) on each face", "note": "Some of its molecules are on no cation, and its levels depend on how those are turned, so they aren't compared."}, {"member": "4 × (H2O taken up) on each face", "note": "Some of its molecules are on no cation, and its levels depend on how those are turned, so they aren't compared."}, {"member": "1 × (HF taken up) on each face", "r²SCAN+rVV10": 4.35, "one-shot HSE06": 5.55, "HSE06": 5.45}, {"member": "2 × (HF taken up) on each face", "r²SCAN+rVV10": 4.31, "one-shot HSE06": 5.49, "HSE06": 5.4}, {"member": "1 × (HCl taken up) on each face", "note": "It lies on another cut of the crystal than the one that breaks the fewest bonds, on which it ended higher or left its phase. Its cut leaves part of a rumpled layer on each face, so each of its layers here joins parts of two. Like films may lie on either cut, and a difference between them can be mainly due to that. The bare film that its change counts from lies on another cut of the crystal, so that change includes rearranging the film from one cut to the other.", "r²SCAN+rVV10": 4.38, "one-shot HSE06": 5.56, "HSE06": 5.47}, {"member": "2 × (HCl taken up) on each face", "r²SCAN+rVV10": 3.56, "one-shot HSE06": 4.64, "HSE06": 4.51}, {"member": "1 × (NH3 taken up) on each face", "r²SCAN+rVV10": 4.03, "one-shot HSE06": 5.24, "HSE06": 5.15}, {"member": "2 × (NH3 taken up) on each face", "r²SCAN+rVV10": 3.95, "one-shot HSE06": 4.72, "HSE06": 4.59}, {"member": "1 × (O replaced by 2 F) on each face", "r²SCAN+rVV10": 4.39, "one-shot HSE06": 5.57, "HSE06": 5.48}, {"member": "2 × (O replaced by 2 F) on each face", "r²SCAN+rVV10": 4.32, "one-shot HSE06": 5.49, "HSE06": 5.4}, {"member": "1 × (O replaced by 2 Cl) on each face", "note": "It lies on another cut of the crystal than the one that breaks the fewest bonds, on which it ended higher or left its phase. Its cut leaves part of a rumpled layer on each face, so each of its layers here joins parts of two. Like films may lie on either cut, and a difference between them can be mainly due to that. The bare film that its change counts from lies on another cut of the crystal, so that change includes rearranging the film from one cut to the other.", "r²SCAN+rVV10": 4.25, "one-shot HSE06": 5.38, "HSE06": 5.27}, {"member": "1 × (O replaced by NH) on each face", "r²SCAN+rVV10": 3.35, "one-shot HSE06": 4.38, "HSE06": 4.29}, {"member": "2 × (O replaced by NH) on each face", "r²SCAN+rVV10": 3.94, "one-shot HSE06": 5.03, "HSE06": 4.94}, {"member": "1 × (3 O replaced by 2 N) on each face", "r²SCAN+rVV10": 2.87, "one-shot HSE06": 3.7, "HSE06": 3.62}, {"member": "1 × (O added as a peroxide) on each face", "r²SCAN+rVV10": 3.8, "one-shot HSE06": 5.16, "HSE06": 5.05}, {"member": "2 × (O added as a peroxide) on each face", "r²SCAN+rVV10": 3.49, "one-shot HSE06": 4.85, "HSE06": 4.72}], "agreement": {"margin": 0.05, "all methods": {"on_each_member's_sign": {"agree": 17, "disagree": 0}, "on_each_pair's_order": {"agree": 116, "disagree": 4, "too_close_to_tell": 16}}, "one-shot HSE06 against r²SCAN+rVV10": {"on_each_member's_sign": {"agree": 17, "disagree": 0}, "on_each_pair's_order": {"agree": 116, "disagree": 4, "too_close_to_tell": 16}, "mean_difference": 1.14, "mean_absolute_difference_as_percent_of_the_mean_size": 28.6, "mean_absolute_difference_in_changes_between_members_as_percent_of_their_mean_size": 33.3}, "HSE06 against r²SCAN+rVV10": {"on_each_member's_sign": {"agree": 17, "disagree": 0}, "on_each_pair's_order": {"agree": 116, "disagree": 4, "too_close_to_tell": 16}, "mean_difference": 1.04, "mean_absolute_difference_as_percent_of_the_mean_size": 26.1, "mean_absolute_difference_in_changes_between_members_as_percent_of_their_mean_size": 33.4}}}, {"quantity": "the crystal's ionisation energy through the film's faces, as their mean, in eV", "methods_and_checks": [{"for": ["bare"], "about": "Single points, in VASP unless another code is named, on r²SCAN+rVV10 structures that the learned potential PET-MAD searched, at 0 K with static nuclei. One-shot HSE06 is HSE06's energy and levels on r²SCAN+rVV10's orbitals, without self-consistency. The crystals' ionisation energies in HSE06, one-shot or self-consistent, against 9 from photoemission on oxides and GaN: 7% off on average (our mark is 10%), and 3 are too large in size; the changes between them are 71% off (mark 50%), and 24 of 27 go the right way. This missed our marks. A search with twice the effort, from another seed, found a lower form, by over 0.02 J/m², in 0 of 40 bare films that keep their phase. The largest gain was 0.00 J/m², or 0% of their mean surface energy. The records give the forms so found, but a film with no such start may have missed as much. One-shot gaps are wider than self-consistent ones by 10% in TiO2, 32% in CeO2, and within 5% of them in our other compounds that had both."}, {"for": ["1 × (H2O taken up) on each face", "2 × (H2O taken up) on each face", "3 × (H2O taken up) on each face", "4 × (H2O taken up) on each face", "1 × (HF taken up) on each face", "2 × (HF taken up) on each face", "1 × (HCl taken up) on each face", "2 × (HCl taken up) on each face", "1 × (NH3 taken up) on each face", "2 × (NH3 taken up) on each face", "1 × (O replaced by NH) on each face", "2 × (O replaced by NH) on each face"], "about": "Single points, in VASP unless another code is named, on r²SCAN+rVV10 structures that the learned potential PET-MAD searched, at 0 K with static nuclei. One-shot HSE06 is HSE06's energy and levels on r²SCAN+rVV10's orbitals, without self-consistency. The crystals' ionisation energies in HSE06, one-shot or self-consistent, against 9 from photoemission on oxides and GaN: 7% off on average (our mark is 10%), and 3 are too large in size; the changes between them are 71% off (mark 50%), and 24 of 27 go the right way. This missed our marks. A search with twice the effort, from another seed, found a lower form, by over 0.02 J/m², in 3 of 34 films with an ending or moved ions that keep their phase. The largest gain was 0.09 J/m², or 8% of their mean surface energy. The records give the forms so found, but a film with no such start may have missed as much. With hydrogen on the faces, the levels depend on which of several nearly tied arrangements is lowest. In 33 of our first 94 watered films with several forms, those within 0.1 eV of each other differed by over 0.5 eV in the vacuum's step, and by up to 1.9 eV, or 30% of an ionisation energy. One-shot gaps are wider than self-consistent ones by 10% in TiO2, 32% in CeO2, and within 5% of them in our other compounds that had both."}, {"for": ["1 × (O replaced by 2 F) on each face", "2 × (O replaced by 2 F) on each face", "1 × (O replaced by 2 Cl) on each face", "1 × (3 O replaced by 2 N) on each face", "1 × (O added as a peroxide) on each face", "2 × (O added as a peroxide) on each face"], "about": "Single points, in VASP unless another code is named, on r²SCAN+rVV10 structures that the learned potential PET-MAD searched, at 0 K with static nuclei. One-shot HSE06 is HSE06's energy and levels on r²SCAN+rVV10's orbitals, without self-consistency. The crystals' ionisation energies in HSE06, one-shot or self-consistent, against 9 from photoemission on oxides and GaN: 7% off on average (our mark is 10%), and 3 are too large in size; the changes between them are 71% off (mark 50%), and 24 of 27 go the right way. This missed our marks. A search with twice the effort, from another seed, found a lower form, by over 0.02 J/m², in 3 of 34 films with an ending or moved ions that keep their phase. The largest gain was 0.09 J/m², or 8% of their mean surface energy. The records give the forms so found, but a film with no such start may have missed as much. One-shot gaps are wider than self-consistent ones by 10% in TiO2, 32% in CeO2, and within 5% of them in our other compounds that had both."}], "members": [{"member": "bare", "r²SCAN+rVV10": 8.08, "one-shot HSE06": 8.81, "HSE06": 8.83}, {"member": "1 × (H2O taken up) on each face", "r²SCAN+rVV10": 6.97, "one-shot HSE06": 7.7, "HSE06": 7.7}, {"member": "2 × (H2O taken up) on each face", "r²SCAN+rVV10": 6.07, "one-shot HSE06": 6.8, "HSE06": 6.8}, {"member": "3 × (H2O taken up) on each face", "note": "Some of its molecules are on no cation, and its levels depend on how those are turned, so they aren't compared."}, {"member": "4 × (H2O taken up) on each face", "note": "Some of its molecules are on no cation, and its levels depend on how those are turned, so they aren't compared."}, {"member": "1 × (HF taken up) on each face", "r²SCAN+rVV10": 7.83, "one-shot HSE06": 8.57, "HSE06": 8.59}, {"member": "2 × (HF taken up) on each face", "r²SCAN+rVV10": 7.61, "one-shot HSE06": 8.34, "HSE06": 8.38}, {"member": "1 × (HCl taken up) on each face", "note": "It lies on another cut of the crystal than the one that breaks the fewest bonds, on which it ended higher or left its phase. Its cut leaves part of a rumpled layer on each face, so each of its layers here joins parts of two. Like films may lie on either cut, and a difference between them can be mainly due to that. The bare film that its change counts from lies on another cut of the crystal, so that change includes rearranging the film from one cut to the other.", "r²SCAN+rVV10": 8.4, "one-shot HSE06": 9.13, "HSE06": 9.13}, {"member": "2 × (HCl taken up) on each face", "r²SCAN+rVV10": 8.53, "one-shot HSE06": 9.26, "HSE06": 9.26}, {"member": "1 × (NH3 taken up) on each face", "r²SCAN+rVV10": 5.74, "one-shot HSE06": 6.47, "HSE06": 6.44}, {"member": "2 × (NH3 taken up) on each face", "r²SCAN+rVV10": 4.82, "one-shot HSE06": 5.55, "HSE06": 5.48}, {"member": "1 × (O replaced by 2 F) on each face", "r²SCAN+rVV10": 8.25, "one-shot HSE06": 8.98, "HSE06": 9.02}, {"member": "2 × (O replaced by 2 F) on each face", "r²SCAN+rVV10": 9.04, "one-shot HSE06": 9.77, "HSE06": 9.87}, {"member": "1 × (O replaced by 2 Cl) on each face", "note": "It lies on another cut of the crystal than the one that breaks the fewest bonds, on which it ended higher or left its phase. Its cut leaves part of a rumpled layer on each face, so each of its layers here joins parts of two. Like films may lie on either cut, and a difference between them can be mainly due to that. The bare film that its change counts from lies on another cut of the crystal, so that change includes rearranging the film from one cut to the other.", "r²SCAN+rVV10": 8.84, "one-shot HSE06": 9.57, "HSE06": 9.57}, {"member": "1 × (O replaced by NH) on each face", "r²SCAN+rVV10": 6.99, "one-shot HSE06": 7.73, "HSE06": 7.72}, {"member": "2 × (O replaced by NH) on each face", "r²SCAN+rVV10": 5.95, "one-shot HSE06": 6.68, "HSE06": 6.59}, {"member": "1 × (3 O replaced by 2 N) on each face", "r²SCAN+rVV10": 6.13, "one-shot HSE06": 6.86, "HSE06": 6.7}, {"member": "1 × (O added as a peroxide) on each face", "r²SCAN+rVV10": 8.1, "one-shot HSE06": 8.83, "HSE06": 8.85}, {"member": "2 × (O added as a peroxide) on each face", "r²SCAN+rVV10": 8.21, "one-shot HSE06": 8.94, "HSE06": 8.99}], "agreement": {"margin": 0.05, "all methods": {"on_each_member's_sign": {"agree": 17, "disagree": 0}, "on_each_pair's_order": {"agree": 132, "disagree": 1, "too_close_to_tell": 3}}, "one-shot HSE06 against r²SCAN+rVV10": {"on_each_member's_sign": {"agree": 17, "disagree": 0}, "on_each_pair's_order": {"agree": 133, "disagree": 0, "too_close_to_tell": 3}, "mean_difference": 0.731, "mean_absolute_difference_as_percent_of_the_mean_size": 9.9, "mean_absolute_difference_in_changes_between_members_as_percent_of_their_mean_size": 0.2}, "HSE06 against r²SCAN+rVV10": {"on_each_member's_sign": {"agree": 17, "disagree": 0}, "on_each_pair's_order": {"agree": 132, "disagree": 1, "too_close_to_tell": 3}, "mean_difference": 0.727, "mean_absolute_difference_as_percent_of_the_mean_size": 9.8, "mean_absolute_difference_in_changes_between_members_as_percent_of_their_mean_size": 4.4}}}, {"quantity": "the mean surface stress, in N/m", "methods_and_checks": [{"for": ["bare"], "about": "Single points, in VASP unless another code is named, on r²SCAN+rVV10 structures that the learned potential PET-MAD searched, at 0 K with static nuclei. One-shot HSE06 is HSE06's energy and levels on r²SCAN+rVV10's orbitals, without self-consistency. It hasn't been checked against measurements. A search with twice the effort, from another seed, found a lower form, by over 0.02 J/m², in 0 of 40 bare films that keep their phase. The largest gain was 0.00 J/m², or 0% of their mean surface energy. The records give the forms so found, but a film with no such start may have missed as much."}, {"for": ["1 × (H2O taken up) on each face", "2 × (H2O taken up) on each face", "3 × (H2O taken up) on each face", "4 × (H2O taken up) on each face", "1 × (HF taken up) on each face", "2 × (HF taken up) on each face", "1 × (HCl taken up) on each face", "2 × (HCl taken up) on each face", "1 × (NH3 taken up) on each face", "2 × (NH3 taken up) on each face", "1 × (O replaced by 2 F) on each face", "2 × (O replaced by 2 F) on each face", "1 × (O replaced by 2 Cl) on each face", "1 × (O replaced by NH) on each face", "2 × (O replaced by NH) on each face", "1 × (3 O replaced by 2 N) on each face", "1 × (O added as a peroxide) on each face", "2 × (O added as a peroxide) on each face"], "about": "Single points, in VASP unless another code is named, on r²SCAN+rVV10 structures that the learned potential PET-MAD searched, at 0 K with static nuclei. One-shot HSE06 is HSE06's energy and levels on r²SCAN+rVV10's orbitals, without self-consistency. It hasn't been checked against measurements. A search with twice the effort, from another seed, found a lower form, by over 0.02 J/m², in 3 of 34 films with an ending or moved ions that keep their phase. The largest gain was 0.09 J/m², or 8% of their mean surface energy. The records give the forms so found, but a film with no such start may have missed as much."}], "members": [{"member": "bare", "r²SCAN+rVV10": 2.73}, {"member": "1 × (H2O taken up) on each face", "r²SCAN+rVV10": 0.86}, {"member": "2 × (H2O taken up) on each face", "r²SCAN+rVV10": -0.58}, {"member": "3 × (H2O taken up) on each face", "note": "Some of its molecules are on no cation, and its levels depend on how those are turned, so they aren't compared.", "r²SCAN+rVV10": -1.03}, {"member": "4 × (H2O taken up) on each face", "note": "Some of its molecules are on no cation, and its levels depend on how those are turned, so they aren't compared.", "r²SCAN+rVV10": -0.77}, {"member": "1 × (HF taken up) on each face", "r²SCAN+rVV10": 1.28}, {"member": "2 × (HF taken up) on each face", "r²SCAN+rVV10": -1.04}, {"member": "1 × (HCl taken up) on each face", "note": "It lies on another cut of the crystal than the one that breaks the fewest bonds, on which it ended higher or left its phase. Its cut leaves part of a rumpled layer on each face, so each of its layers here joins parts of two. Like films may lie on either cut, and a difference between them can be mainly due to that. The bare film that its change counts from lies on another cut of the crystal, so that change includes rearranging the film from one cut to the other.", "r²SCAN+rVV10": -1.05}, {"member": "2 × (HCl taken up) on each face", "r²SCAN+rVV10": -2.7}, {"member": "1 × (NH3 taken up) on each face", "r²SCAN+rVV10": 1.86}, {"member": "2 × (NH3 taken up) on each face", "r²SCAN+rVV10": -0.38}, {"member": "1 × (O replaced by 2 F) on each face", "r²SCAN+rVV10": 0.98}, {"member": "2 × (O replaced by 2 F) on each face", "r²SCAN+rVV10": -0.34}, {"member": "1 × (O replaced by 2 Cl) on each face", "note": "It lies on another cut of the crystal than the one that breaks the fewest bonds, on which it ended higher or left its phase. Its cut leaves part of a rumpled layer on each face, so each of its layers here joins parts of two. Like films may lie on either cut, and a difference between them can be mainly due to that. The bare film that its change counts from lies on another cut of the crystal, so that change includes rearranging the film from one cut to the other.", "r²SCAN+rVV10": -0.52}, {"member": "1 × (O replaced by NH) on each face", "r²SCAN+rVV10": 2.1}, {"member": "2 × (O replaced by NH) on each face", "r²SCAN+rVV10": 0.22}, {"member": "1 × (3 O replaced by 2 N) on each face", "r²SCAN+rVV10": -4.03}, {"member": "1 × (O added as a peroxide) on each face", "r²SCAN+rVV10": 2.73}, {"member": "2 × (O added as a peroxide) on each face", "r²SCAN+rVV10": 1.95}]}, {"quantity": "the mean surface energy of its two faces, against free H2O at 0 K, in J/m²", "methods_and_checks": ["Single points, in VASP unless another code is named, on r²SCAN+rVV10 structures that the learned potential PET-MAD searched, at 0 K with static nuclei. One-shot HSE06 is HSE06's energy and levels on r²SCAN+rVV10's orbitals, without self-consistency. r²SCAN+rVV10's adsorption energies of water, with no vibrations, against 10 heats measured on oxides' powders: 39% off on average (our mark is 25%), and 10 are too large in size; the changes between them are 59% off (mark 50%), and 26 of 33 go the right way. This missed our marks. r²SCAN+rVV10's adsorption energies of water and ammonia, with no vibrations, against 6 from thermal desorption off single faces of TiO2 and MgO: 24% off on average (our mark is 25%), and 5 are too large in size; the changes between them are 40% off (mark 50%), and 6 of 6 go the right way. This met our marks. r²SCAN+rVV10's surface energies with water, against 7 measured on powders: 62% off on average (our mark is 25%), and 0 are too large in size; the changes between them are 92% off (mark 50%), and 13 of 17 go the right way. This missed our marks. A search with twice the effort, from another seed, found a lower form, by over 0.02 J/m², in 3 of 34 films with an ending or moved ions that keep their phase. The largest gain was 0.09 J/m², or 8% of their mean surface energy. The records give the forms so found, but a film with no such start may have missed as much."], "members": [{"member": "1 × (H2O taken up) on each face", "r²SCAN+rVV10": 0.756, "r²SCAN": 0.622, "PBEsol": 0.576, "LDA": 0.556, "one-shot HSE06": 0.622, "HSE06": 0.618}, {"member": "2 × (H2O taken up) on each face", "r²SCAN+rVV10": -0.148, "r²SCAN": -0.184, "PBEsol": -0.212, "LDA": -0.507, "one-shot HSE06": -0.076, "HSE06": -0.081}, {"member": "3 × (H2O taken up) on each face", "note": "Some of its molecules are on no cation, and its levels depend on how those are turned, so they aren't compared.", "r²SCAN+rVV10": -0.58, "r²SCAN": -0.554, "PBEsol": -0.599, "LDA": -1.063, "one-shot HSE06": -0.379, "HSE06": -0.386}, {"member": "4 × (H2O taken up) on each face", "note": "Some of its molecules are on no cation, and its levels depend on how those are turned, so they aren't compared.", "r²SCAN+rVV10": -1.081, "r²SCAN": -0.981, "PBEsol": -1.097, "LDA": -1.787, "one-shot HSE06": -0.709, "HSE06": -0.722}], "agreement": {"margin": 0.02, "all methods": {"on_each_member's_sign": {"agree": 4, "disagree": 0}, "on_each_pair's_order": {"agree": 6, "disagree": 0}}, "r²SCAN against r²SCAN+rVV10": {"on_each_member's_sign": {"agree": 4, "disagree": 0}, "on_each_pair's_order": {"agree": 6, "disagree": 0}, "mean_difference": -0.011, "mean_absolute_difference_as_percent_of_the_mean_size": 11.5, "mean_absolute_difference_in_changes_between_members_as_percent_of_their_mean_size": 12.9}, "PBEsol against r²SCAN+rVV10": {"on_each_member's_sign": {"agree": 4, "disagree": 0}, "on_each_pair's_order": {"agree": 6, "disagree": 0}, "mean_difference": -0.0698, "mean_absolute_difference_as_percent_of_the_mean_size": 10.9, "mean_absolute_difference_in_changes_between_members_as_percent_of_their_mean_size": 9.0}, "LDA against r²SCAN+rVV10": {"on_each_member's_sign": {"agree": 4, "disagree": 0}, "on_each_pair's_order": {"agree": 6, "disagree": 0}, "mean_difference": -0.437, "mean_absolute_difference_as_percent_of_the_mean_size": 68.1, "mean_absolute_difference_in_changes_between_members_as_percent_of_their_mean_size": 27.6}, "one-shot HSE06 against r²SCAN+rVV10": {"on_each_member's_sign": {"agree": 4, "disagree": 0}, "on_each_pair's_order": {"agree": 6, "disagree": 0}, "mean_difference": 0.128, "mean_absolute_difference_as_percent_of_the_mean_size": 30.4, "mean_absolute_difference_in_changes_between_members_as_percent_of_their_mean_size": 27.7}, "HSE06 against r²SCAN+rVV10": {"on_each_member's_sign": {"agree": 4, "disagree": 0}, "on_each_pair's_order": {"agree": 6, "disagree": 0}, "mean_difference": 0.12, "mean_absolute_difference_as_percent_of_the_mean_size": 29.6, "mean_absolute_difference_in_changes_between_members_as_percent_of_their_mean_size": 27.2}}}, {"quantity": "the film's energy over the compound's usual crystal, against free H2O at 0 K, in meV per cation", "methods_and_checks": ["Single points, in VASP unless another code is named, on r²SCAN+rVV10 structures that the learned potential PET-MAD searched, at 0 K with static nuclei. One-shot HSE06 is HSE06's energy and levels on r²SCAN+rVV10's orbitals, without self-consistency. r²SCAN+rVV10's adsorption energies of water, with no vibrations, against 10 heats measured on oxides' powders: 39% off on average (our mark is 25%), and 10 are too large in size; the changes between them are 59% off (mark 50%), and 26 of 33 go the right way. This missed our marks. r²SCAN+rVV10's adsorption energies of water and ammonia, with no vibrations, against 6 from thermal desorption off single faces of TiO2 and MgO: 24% off on average (our mark is 25%), and 5 are too large in size; the changes between them are 40% off (mark 50%), and 6 of 6 go the right way. This met our marks. r²SCAN+rVV10's surface energies with water, against 7 measured on powders: 62% off on average (our mark is 25%), and 0 are too large in size; the changes between them are 92% off (mark 50%), and 13 of 17 go the right way. This missed our marks. A search with twice the effort, from another seed, found a lower form, by over 0.02 J/m², in 3 of 34 films with an ending or moved ions that keep their phase. The largest gain was 0.09 J/m², or 8% of their mean surface energy. The records give the forms so found, but a film with no such start may have missed as much."], "members": [{"member": "1 × (H2O taken up) on each face", "r²SCAN+rVV10": 210.8, "r²SCAN": 173.4, "PBEsol": 160.5, "LDA": 154.9, "one-shot HSE06": 173.3, "HSE06": 172.3}, {"member": "2 × (H2O taken up) on each face", "r²SCAN+rVV10": -41.4, "r²SCAN": -51.3, "PBEsol": -59.1, "LDA": -141.4, "one-shot HSE06": -21.2, "HSE06": -22.5}, {"member": "3 × (H2O taken up) on each face", "note": "Some of its molecules are on no cation, and its levels depend on how those are turned, so they aren't compared.", "r²SCAN+rVV10": -161.7, "r²SCAN": -154.6, "PBEsol": -166.9, "LDA": -296.4, "one-shot HSE06": -105.5, "HSE06": -107.7}, {"member": "4 × (H2O taken up) on each face", "note": "Some of its molecules are on no cation, and its levels depend on how those are turned, so they aren't compared.", "r²SCAN+rVV10": -301.3, "r²SCAN": -273.6, "PBEsol": -305.7, "LDA": -498.1, "one-shot HSE06": -197.5, "HSE06": -201.3}], "agreement": {"margin": 3.0, "all methods": {"on_each_member's_sign": {"agree": 4, "disagree": 0}, "on_each_pair's_order": {"agree": 6, "disagree": 0}}, "r²SCAN against r²SCAN+rVV10": {"on_each_member's_sign": {"agree": 4, "disagree": 0}, "on_each_pair's_order": {"agree": 6, "disagree": 0}, "mean_difference": -3.13, "mean_absolute_difference_as_percent_of_the_mean_size": 11.5, "mean_absolute_difference_in_changes_between_members_as_percent_of_their_mean_size": 12.8}, "PBEsol against r²SCAN+rVV10": {"on_each_member's_sign": {"agree": 4, "disagree": 0}, "on_each_pair's_order": {"agree": 6, "disagree": 0}, "mean_difference": -19.4, "mean_absolute_difference_as_percent_of_the_mean_size": 10.9, "mean_absolute_difference_in_changes_between_members_as_percent_of_their_mean_size": 9.1}, "LDA against r²SCAN+rVV10": {"on_each_member's_sign": {"agree": 4, "disagree": 0}, "on_each_pair's_order": {"agree": 6, "disagree": 0}, "mean_difference": -122.0, "mean_absolute_difference_as_percent_of_the_mean_size": 68.1, "mean_absolute_difference_in_changes_between_members_as_percent_of_their_mean_size": 27.6}, "one-shot HSE06 against r²SCAN+rVV10": {"on_each_member's_sign": {"agree": 4, "disagree": 0}, "on_each_pair's_order": {"agree": 6, "disagree": 0}, "mean_difference": 35.7, "mean_absolute_difference_as_percent_of_the_mean_size": 30.4, "mean_absolute_difference_in_changes_between_members_as_percent_of_their_mean_size": 27.8}, "HSE06 against r²SCAN+rVV10": {"on_each_member's_sign": {"agree": 4, "disagree": 0}, "on_each_pair's_order": {"agree": 6, "disagree": 0}, "mean_difference": 33.6, "mean_absolute_difference_as_percent_of_the_mean_size": 29.6, "mean_absolute_difference_in_changes_between_members_as_percent_of_their_mean_size": 27.2}}}, {"quantity": "the energy of the change from the bare film, against free H2O at 0 K, in eV for each (H2O taken up)", "methods_and_checks": ["Single points, in VASP unless another code is named, on r²SCAN+rVV10 structures that the learned potential PET-MAD searched, at 0 K with static nuclei. One-shot HSE06 is HSE06's energy and levels on r²SCAN+rVV10's orbitals, without self-consistency. r²SCAN+rVV10's adsorption energies of water, with no vibrations, against 10 heats measured on oxides' powders: 39% off on average (our mark is 25%), and 10 are too large in size; the changes between them are 59% off (mark 50%), and 26 of 33 go the right way. This missed our marks. r²SCAN+rVV10's adsorption energies of water and ammonia, with no vibrations, against 6 from thermal desorption off single faces of TiO2 and MgO: 24% off on average (our mark is 25%), and 5 are too large in size; the changes between them are 40% off (mark 50%), and 6 of 6 go the right way. This met our marks. r²SCAN+rVV10's surface energies with water, against 7 measured on powders: 62% off on average (our mark is 25%), and 0 are too large in size; the changes between them are 92% off (mark 50%), and 13 of 17 go the right way. This missed our marks. A search with twice the effort, from another seed, found a lower form, by over 0.02 J/m², in 3 of 34 films with an ending or moved ions that keep their phase. The largest gain was 0.09 J/m², or 8% of their mean surface energy. The records give the forms so found, but a film with no such start may have missed as much."], "members": [{"member": "1 × (H2O taken up) on each face", "r²SCAN+rVV10": -1.415, "r²SCAN": -1.281, "PBEsol": -1.263, "LDA": -1.714, "one-shot HSE06": -1.127, "HSE06": -1.135}, {"member": "2 × (H2O taken up) on each face", "r²SCAN+rVV10": -1.464, "r²SCAN": -1.314, "PBEsol": -1.29, "LDA": -1.746, "one-shot HSE06": -1.147, "HSE06": -1.152}, {"member": "3 × (H2O taken up) on each face", "note": "Some of its molecules are on no cation, and its levels depend on how those are turned, so they aren't compared.", "r²SCAN+rVV10": -1.217, "r²SCAN": -1.083, "PBEsol": -1.076, "LDA": -1.474, "one-shot HSE06": -0.933, "HSE06": -0.938}, {"member": "4 × (H2O taken up) on each face", "note": "Some of its molecules are on no cation, and its levels depend on how those are turned, so they aren't compared.", "r²SCAN+rVV10": -1.122, "r²SCAN": -0.991, "PBEsol": -1.015, "LDA": -1.408, "one-shot HSE06": -0.838, "HSE06": -0.844}], "agreement": {"margin": 0.03, "all methods": {"on_each_member's_sign": {"agree": 4, "disagree": 0}, "on_each_pair's_order": {"agree": 5, "disagree": 0, "too_close_to_tell": 1}}, "r²SCAN against r²SCAN+rVV10": {"on_each_member's_sign": {"agree": 4, "disagree": 0}, "on_each_pair's_order": {"agree": 6, "disagree": 0}, "mean_difference": 0.137, "mean_absolute_difference_as_percent_of_the_mean_size": 10.5, "mean_absolute_difference_in_changes_between_members_as_percent_of_their_mean_size": 4.7}, "PBEsol against r²SCAN+rVV10": {"on_each_member's_sign": {"agree": 4, "disagree": 0}, "on_each_pair's_order": {"agree": 5, "disagree": 0, "too_close_to_tell": 1}, "mean_difference": 0.144, "mean_absolute_difference_as_percent_of_the_mean_size": 11.0, "mean_absolute_difference_in_changes_between_members_as_percent_of_their_mean_size": 17.3}, "LDA against r²SCAN+rVV10": {"on_each_member's_sign": {"agree": 4, "disagree": 0}, "on_each_pair's_order": {"agree": 6, "disagree": 0}, "mean_difference": -0.281, "mean_absolute_difference_as_percent_of_the_mean_size": 21.5, "mean_absolute_difference_in_changes_between_members_as_percent_of_their_mean_size": 10.6}, "one-shot HSE06 against r²SCAN+rVV10": {"on_each_member's_sign": {"agree": 4, "disagree": 0}, "on_each_pair's_order": {"agree": 5, "disagree": 0, "too_close_to_tell": 1}, "mean_difference": 0.293, "mean_absolute_difference_as_percent_of_the_mean_size": 22.5, "mean_absolute_difference_in_changes_between_members_as_percent_of_their_mean_size": 8.4}, "HSE06 against r²SCAN+rVV10": {"on_each_member's_sign": {"agree": 4, "disagree": 0}, "on_each_pair's_order": {"agree": 5, "disagree": 0, "too_close_to_tell": 1}, "mean_difference": 0.287, "mean_absolute_difference_as_percent_of_the_mean_size": 22.0, "mean_absolute_difference_in_changes_between_members_as_percent_of_their_mean_size": 8.4}}}, {"quantity": "the mean surface energy of its two faces, against free HF at 0 K, in J/m²", "methods_and_checks": ["Single points, in VASP unless another code is named, on r²SCAN+rVV10 structures that the learned potential PET-MAD searched, at 0 K with static nuclei. One-shot HSE06 is HSE06's energy and levels on r²SCAN+rVV10's orbitals, without self-consistency. It hasn't been checked against measurements. A search with twice the effort, from another seed, found a lower form, by over 0.02 J/m², in 3 of 34 films with an ending or moved ions that keep their phase. The largest gain was 0.09 J/m², or 8% of their mean surface energy. The records give the forms so found, but a film with no such start may have missed as much."], "members": [{"member": "1 × (HF taken up) on each face", "r²SCAN+rVV10": 0.429, "r²SCAN": 0.273, "PBEsol": 0.285, "LDA": 0.295, "one-shot HSE06": 0.286, "HSE06": 0.283}, {"member": "2 × (HF taken up) on each face", "r²SCAN+rVV10": -0.847, "r²SCAN": -0.928, "PBEsol": -0.844, "LDA": -1.086, "one-shot HSE06": -0.821, "HSE06": -0.826}], "agreement": {"margin": 0.02, "all methods": {"on_each_member's_sign": {"agree": 2, "disagree": 0}, "on_each_pair's_order": {"agree": 1, "disagree": 0}}, "r²SCAN against r²SCAN+rVV10": {"on_each_member's_sign": {"agree": 2, "disagree": 0}, "on_each_pair's_order": {"agree": 1, "disagree": 0}, "mean_difference": -0.119, "mean_absolute_difference_as_percent_of_the_mean_size": 18.6, "mean_absolute_difference_in_changes_between_members_as_percent_of_their_mean_size": 5.9}, "PBEsol against r²SCAN+rVV10": {"on_each_member's_sign": {"agree": 2, "disagree": 0}, "on_each_pair's_order": {"agree": 1, "disagree": 0}, "mean_difference": -0.0705, "mean_absolute_difference_as_percent_of_the_mean_size": 11.5, "mean_absolute_difference_in_changes_between_members_as_percent_of_their_mean_size": 11.5}, "LDA against r²SCAN+rVV10": {"on_each_member's_sign": {"agree": 2, "disagree": 0}, "on_each_pair's_order": {"agree": 1, "disagree": 0}, "mean_difference": -0.187, "mean_absolute_difference_as_percent_of_the_mean_size": 29.2, "mean_absolute_difference_in_changes_between_members_as_percent_of_their_mean_size": 8.2}, "one-shot HSE06 against r²SCAN+rVV10": {"on_each_member's_sign": {"agree": 2, "disagree": 0}, "on_each_pair's_order": {"agree": 1, "disagree": 0}, "mean_difference": -0.0585, "mean_absolute_difference_as_percent_of_the_mean_size": 13.2, "mean_absolute_difference_in_changes_between_members_as_percent_of_their_mean_size": 13.2}, "HSE06 against r²SCAN+rVV10": {"on_each_member's_sign": {"agree": 2, "disagree": 0}, "on_each_pair's_order": {"agree": 1, "disagree": 0}, "mean_difference": -0.0625, "mean_absolute_difference_as_percent_of_the_mean_size": 13.1, "mean_absolute_difference_in_changes_between_members_as_percent_of_their_mean_size": 13.1}}}, {"quantity": "the film's energy over the compound's usual crystal, against free HF at 0 K, in meV per cation", "methods_and_checks": ["Single points, in VASP unless another code is named, on r²SCAN+rVV10 structures that the learned potential PET-MAD searched, at 0 K with static nuclei. One-shot HSE06 is HSE06's energy and levels on r²SCAN+rVV10's orbitals, without self-consistency. It hasn't been checked against measurements. A search with twice the effort, from another seed, found a lower form, by over 0.02 J/m², in 3 of 34 films with an ending or moved ions that keep their phase. The largest gain was 0.09 J/m², or 8% of their mean surface energy. The records give the forms so found, but a film with no such start may have missed as much."], "members": [{"member": "1 × (HF taken up) on each face", "r²SCAN+rVV10": 119.7, "r²SCAN": 76.1, "PBEsol": 79.6, "LDA": 82.4, "one-shot HSE06": 79.6, "HSE06": 78.8}, {"member": "2 × (HF taken up) on each face", "r²SCAN+rVV10": -236.2, "r²SCAN": -258.6, "PBEsol": -235.2, "LDA": -302.9, "one-shot HSE06": -228.9, "HSE06": -230.3}], "agreement": {"margin": 3.0, "all methods": {"on_each_member's_sign": {"agree": 2, "disagree": 0}, "on_each_pair's_order": {"agree": 1, "disagree": 0}}, "r²SCAN against r²SCAN+rVV10": {"on_each_member's_sign": {"agree": 2, "disagree": 0}, "on_each_pair's_order": {"agree": 1, "disagree": 0}, "mean_difference": -33.0, "mean_absolute_difference_as_percent_of_the_mean_size": 18.5, "mean_absolute_difference_in_changes_between_members_as_percent_of_their_mean_size": 6.0}, "PBEsol against r²SCAN+rVV10": {"on_each_member's_sign": {"agree": 2, "disagree": 0}, "on_each_pair's_order": {"agree": 1, "disagree": 0}, "mean_difference": -19.6, "mean_absolute_difference_as_percent_of_the_mean_size": 11.5, "mean_absolute_difference_in_changes_between_members_as_percent_of_their_mean_size": 11.5}, "LDA against r²SCAN+rVV10": {"on_each_member's_sign": {"agree": 2, "disagree": 0}, "on_each_pair's_order": {"agree": 1, "disagree": 0}, "mean_difference": -52.0, "mean_absolute_difference_as_percent_of_the_mean_size": 29.2, "mean_absolute_difference_in_changes_between_members_as_percent_of_their_mean_size": 8.3}, "one-shot HSE06 against r²SCAN+rVV10": {"on_each_member's_sign": {"agree": 2, "disagree": 0}, "on_each_pair's_order": {"agree": 1, "disagree": 0}, "mean_difference": -16.4, "mean_absolute_difference_as_percent_of_the_mean_size": 13.3, "mean_absolute_difference_in_changes_between_members_as_percent_of_their_mean_size": 13.3}, "HSE06 against r²SCAN+rVV10": {"on_each_member's_sign": {"agree": 2, "disagree": 0}, "on_each_pair's_order": {"agree": 1, "disagree": 0}, "mean_difference": -17.5, "mean_absolute_difference_as_percent_of_the_mean_size": 13.1, "mean_absolute_difference_in_changes_between_members_as_percent_of_their_mean_size": 13.1}}}, {"quantity": "the energy of the change from the bare film, against free HF at 0 K, in eV for each (HF taken up)", "methods_and_checks": ["Single points, in VASP unless another code is named, on r²SCAN+rVV10 structures that the learned potential PET-MAD searched, at 0 K with static nuclei. One-shot HSE06 is HSE06's energy and levels on r²SCAN+rVV10's orbitals, without self-consistency. It hasn't been checked against measurements. A search with twice the effort, from another seed, found a lower form, by over 0.02 J/m², in 3 of 34 films with an ending or moved ions that keep their phase. The largest gain was 0.09 J/m², or 8% of their mean surface energy. The records give the forms so found, but a film with no such start may have missed as much."], "members": [{"member": "1 × (HF taken up) on each face", "r²SCAN+rVV10": -1.961, "r²SCAN": -1.864, "PBEsol": -1.749, "LDA": -2.149, "one-shot HSE06": -1.689, "HSE06": -1.696}, {"member": "2 × (HF taken up) on each face", "r²SCAN+rVV10": -2.048, "r²SCAN": -1.937, "PBEsol": -1.819, "LDA": -2.23, "one-shot HSE06": -1.77, "HSE06": -1.775}], "agreement": {"margin": 0.03, "all methods": {"on_each_member's_sign": {"agree": 2, "disagree": 0}, "on_each_pair's_order": {"agree": 1, "disagree": 0}}, "r²SCAN against r²SCAN+rVV10": {"on_each_member's_sign": {"agree": 2, "disagree": 0}, "on_each_pair's_order": {"agree": 1, "disagree": 0}, "mean_difference": 0.104, "mean_absolute_difference_as_percent_of_the_mean_size": 5.2, "mean_absolute_difference_in_changes_between_members_as_percent_of_their_mean_size": 16.1}, "PBEsol against r²SCAN+rVV10": {"on_each_member's_sign": {"agree": 2, "disagree": 0}, "on_each_pair's_order": {"agree": 1, "disagree": 0}, "mean_difference": 0.221, "mean_absolute_difference_as_percent_of_the_mean_size": 11.0, "mean_absolute_difference_in_changes_between_members_as_percent_of_their_mean_size": 19.5}, "LDA against r²SCAN+rVV10": {"on_each_member's_sign": {"agree": 2, "disagree": 0}, "on_each_pair's_order": {"agree": 1, "disagree": 0}, "mean_difference": -0.185, "mean_absolute_difference_as_percent_of_the_mean_size": 9.2, "mean_absolute_difference_in_changes_between_members_as_percent_of_their_mean_size": 6.9}, "one-shot HSE06 against r²SCAN+rVV10": {"on_each_member's_sign": {"agree": 2, "disagree": 0}, "on_each_pair's_order": {"agree": 1, "disagree": 0}, "mean_difference": 0.275, "mean_absolute_difference_as_percent_of_the_mean_size": 13.7, "mean_absolute_difference_in_changes_between_members_as_percent_of_their_mean_size": 6.9}, "HSE06 against r²SCAN+rVV10": {"on_each_member's_sign": {"agree": 2, "disagree": 0}, "on_each_pair's_order": {"agree": 1, "disagree": 0}, "mean_difference": 0.269, "mean_absolute_difference_as_percent_of_the_mean_size": 13.4, "mean_absolute_difference_in_changes_between_members_as_percent_of_their_mean_size": 9.2}}}, {"quantity": "the mean surface energy of its two faces, against free HCl at 0 K, in J/m²", "methods_and_checks": ["Single points, in VASP unless another code is named, on r²SCAN+rVV10 structures that the learned potential PET-MAD searched, at 0 K with static nuclei. One-shot HSE06 is HSE06's energy and levels on r²SCAN+rVV10's orbitals, without self-consistency. It hasn't been checked against measurements. A search with twice the effort, from another seed, found a lower form, by over 0.02 J/m², in 3 of 34 films with an ending or moved ions that keep their phase. The largest gain was 0.09 J/m², or 8% of their mean surface energy. The records give the forms so found, but a film with no such start may have missed as much."], "members": [{"member": "1 × (HCl taken up) on each face", "note": "It lies on another cut of the crystal than the one that breaks the fewest bonds, on which it ended higher or left its phase. Its cut leaves part of a rumpled layer on each face, so each of its layers here joins parts of two. Like films may lie on either cut, and a difference between them can be mainly due to that. The bare film that its change counts from lies on another cut of the crystal, so that change includes rearranging the film from one cut to the other.", "r²SCAN+rVV10": 0.566, "r²SCAN": 0.409, "PBEsol": 0.364, "LDA": 0.44, "one-shot HSE06": 0.309, "HSE06": 0.307}, {"member": "2 × (HCl taken up) on each face", "r²SCAN+rVV10": -0.166, "r²SCAN": -0.136, "PBEsol": -0.198, "LDA": -0.474, "one-shot HSE06": -0.058, "HSE06": -0.062}], "agreement": {"margin": 0.02, "all methods": {"on_each_member's_sign": {"agree": 2, "disagree": 0}, "on_each_pair's_order": {"agree": 1, "disagree": 0}}, "r²SCAN against r²SCAN+rVV10": {"on_each_member's_sign": {"agree": 2, "disagree": 0}, "on_each_pair's_order": {"agree": 1, "disagree": 0}, "mean_difference": -0.0635, "mean_absolute_difference_as_percent_of_the_mean_size": 25.5, "mean_absolute_difference_in_changes_between_members_as_percent_of_their_mean_size": 25.5}, "PBEsol against r²SCAN+rVV10": {"on_each_member's_sign": {"agree": 2, "disagree": 0}, "on_each_pair's_order": {"agree": 1, "disagree": 0}, "mean_difference": -0.117, "mean_absolute_difference_as_percent_of_the_mean_size": 32.0, "mean_absolute_difference_in_changes_between_members_as_percent_of_their_mean_size": 23.2}, "LDA against r²SCAN+rVV10": {"on_each_member's_sign": {"agree": 2, "disagree": 0}, "on_each_pair's_order": {"agree": 1, "disagree": 0}, "mean_difference": -0.217, "mean_absolute_difference_as_percent_of_the_mean_size": 59.3, "mean_absolute_difference_in_changes_between_members_as_percent_of_their_mean_size": 24.9}, "one-shot HSE06 against r²SCAN+rVV10": {"on_each_member's_sign": {"agree": 2, "disagree": 0}, "on_each_pair's_order": {"agree": 1, "disagree": 0}, "mean_difference": -0.0745, "mean_absolute_difference_as_percent_of_the_mean_size": 49.9, "mean_absolute_difference_in_changes_between_members_as_percent_of_their_mean_size": 49.9}, "HSE06 against r²SCAN+rVV10": {"on_each_member's_sign": {"agree": 2, "disagree": 0}, "on_each_pair's_order": {"agree": 1, "disagree": 0}, "mean_difference": -0.0775, "mean_absolute_difference_as_percent_of_the_mean_size": 49.6, "mean_absolute_difference_in_changes_between_members_as_percent_of_their_mean_size": 49.6}}}, {"quantity": "the film's energy over the compound's usual crystal, against free HCl at 0 K, in meV per cation", "methods_and_checks": ["Single points, in VASP unless another code is named, on r²SCAN+rVV10 structures that the learned potential PET-MAD searched, at 0 K with static nuclei. One-shot HSE06 is HSE06's energy and levels on r²SCAN+rVV10's orbitals, without self-consistency. It hasn't been checked against measurements. A search with twice the effort, from another seed, found a lower form, by over 0.02 J/m², in 3 of 34 films with an ending or moved ions that keep their phase. The largest gain was 0.09 J/m², or 8% of their mean surface energy. The records give the forms so found, but a film with no such start may have missed as much."], "members": [{"member": "1 × (HCl taken up) on each face", "note": "It lies on another cut of the crystal than the one that breaks the fewest bonds, on which it ended higher or left its phase. Its cut leaves part of a rumpled layer on each face, so each of its layers here joins parts of two. Like films may lie on either cut, and a difference between them can be mainly due to that. The bare film that its change counts from lies on another cut of the crystal, so that change includes rearranging the film from one cut to the other.", "r²SCAN+rVV10": 157.8, "r²SCAN": 114.1, "PBEsol": 101.4, "LDA": 122.7, "one-shot HSE06": 86.0, "HSE06": 85.6}, {"member": "2 × (HCl taken up) on each face", "r²SCAN+rVV10": -46.3, "r²SCAN": -38.0, "PBEsol": -55.3, "LDA": -132.1, "one-shot HSE06": -16.2, "HSE06": -17.3}], "agreement": {"margin": 3.0, "all methods": {"on_each_member's_sign": {"agree": 2, "disagree": 0}, "on_each_pair's_order": {"agree": 1, "disagree": 0}}, "r²SCAN against r²SCAN+rVV10": {"on_each_member's_sign": {"agree": 2, "disagree": 0}, "on_each_pair's_order": {"agree": 1, "disagree": 0}, "mean_difference": -17.7, "mean_absolute_difference_as_percent_of_the_mean_size": 25.5, "mean_absolute_difference_in_changes_between_members_as_percent_of_their_mean_size": 25.5}, "PBEsol against r²SCAN+rVV10": {"on_each_member's_sign": {"agree": 2, "disagree": 0}, "on_each_pair's_order": {"agree": 1, "disagree": 0}, "mean_difference": -32.7, "mean_absolute_difference_as_percent_of_the_mean_size": 32.0, "mean_absolute_difference_in_changes_between_members_as_percent_of_their_mean_size": 23.2}, "LDA against r²SCAN+rVV10": {"on_each_member's_sign": {"agree": 2, "disagree": 0}, "on_each_pair's_order": {"agree": 1, "disagree": 0}, "mean_difference": -60.5, "mean_absolute_difference_as_percent_of_the_mean_size": 59.2, "mean_absolute_difference_in_changes_between_members_as_percent_of_their_mean_size": 24.8}, "one-shot HSE06 against r²SCAN+rVV10": {"on_each_member's_sign": {"agree": 2, "disagree": 0}, "on_each_pair's_order": {"agree": 1, "disagree": 0}, "mean_difference": -20.9, "mean_absolute_difference_as_percent_of_the_mean_size": 49.9, "mean_absolute_difference_in_changes_between_members_as_percent_of_their_mean_size": 49.9}, "HSE06 against r²SCAN+rVV10": {"on_each_member's_sign": {"agree": 2, "disagree": 0}, "on_each_pair's_order": {"agree": 1, "disagree": 0}, "mean_difference": -21.6, "mean_absolute_difference_as_percent_of_the_mean_size": 49.6, "mean_absolute_difference_in_changes_between_members_as_percent_of_their_mean_size": 49.6}}}, {"quantity": "the energy of the change from the bare film, against free HCl at 0 K, in eV for each (HCl taken up)", "methods_and_checks": ["Single points, in VASP unless another code is named, on r²SCAN+rVV10 structures that the learned potential PET-MAD searched, at 0 K with static nuclei. One-shot HSE06 is HSE06's energy and levels on r²SCAN+rVV10's orbitals, without self-consistency. It hasn't been checked against measurements. A search with twice the effort, from another seed, found a lower form, by over 0.02 J/m², in 3 of 34 films with an ending or moved ions that keep their phase. The largest gain was 0.09 J/m², or 8% of their mean surface energy. The records give the forms so found, but a film with no such start may have missed as much."], "members": [{"member": "1 × (HCl taken up) on each face", "note": "It lies on another cut of the crystal than the one that breaks the fewest bonds, on which it ended higher or left its phase. Its cut leaves part of a rumpled layer on each face, so each of its layers here joins parts of two. Like films may lie on either cut, and a difference between them can be mainly due to that. The bare film that its change counts from lies on another cut of the crystal, so that change includes rearranging the film from one cut to the other.", "r²SCAN+rVV10": -1.733, "r²SCAN": -1.637, "PBEsol": -1.618, "LDA": -1.907, "one-shot HSE06": -1.65, "HSE06": -1.654}, {"member": "2 × (HCl taken up) on each face", "r²SCAN+rVV10": -1.478, "r²SCAN": -1.274, "PBEsol": -1.279, "LDA": -1.718, "one-shot HSE06": -1.132, "HSE06": -1.136}], "agreement": {"margin": 0.03, "all methods": {"on_each_member's_sign": {"agree": 2, "disagree": 0}, "on_each_pair's_order": {"agree": 1, "disagree": 0}}, "r²SCAN against r²SCAN+rVV10": {"on_each_member's_sign": {"agree": 2, "disagree": 0}, "on_each_pair's_order": {"agree": 1, "disagree": 0}, "mean_difference": 0.15, "mean_absolute_difference_as_percent_of_the_mean_size": 9.3, "mean_absolute_difference_in_changes_between_members_as_percent_of_their_mean_size": 42.4}, "PBEsol against r²SCAN+rVV10": {"on_each_member's_sign": {"agree": 2, "disagree": 0}, "on_each_pair's_order": {"agree": 1, "disagree": 0}, "mean_difference": 0.157, "mean_absolute_difference_as_percent_of_the_mean_size": 9.8, "mean_absolute_difference_in_changes_between_members_as_percent_of_their_mean_size": 32.9}, "LDA against r²SCAN+rVV10": {"on_each_member's_sign": {"agree": 2, "disagree": 0}, "on_each_pair's_order": {"agree": 1, "disagree": 0}, "mean_difference": -0.207, "mean_absolute_difference_as_percent_of_the_mean_size": 12.9, "mean_absolute_difference_in_changes_between_members_as_percent_of_their_mean_size": 25.9}, "one-shot HSE06 against r²SCAN+rVV10": {"on_each_member's_sign": {"agree": 2, "disagree": 0}, "on_each_pair's_order": {"agree": 1, "disagree": 0}, "mean_difference": 0.215, "mean_absolute_difference_as_percent_of_the_mean_size": 13.4, "mean_absolute_difference_in_changes_between_members_as_percent_of_their_mean_size": 103.1}, "HSE06 against r²SCAN+rVV10": {"on_each_member's_sign": {"agree": 2, "disagree": 0}, "on_each_pair's_order": {"agree": 1, "disagree": 0}, "mean_difference": 0.211, "mean_absolute_difference_as_percent_of_the_mean_size": 13.1, "mean_absolute_difference_in_changes_between_members_as_percent_of_their_mean_size": 103.1}}}, {"quantity": "the mean surface energy of its two faces, against free NH3 at 0 K, in J/m²", "methods_and_checks": ["Single points, in VASP unless another code is named, on r²SCAN+rVV10 structures that the learned potential PET-MAD searched, at 0 K with static nuclei. One-shot HSE06 is HSE06's energy and levels on r²SCAN+rVV10's orbitals, without self-consistency. r²SCAN+rVV10's adsorption energies of water, with no vibrations, against 10 heats measured on oxides' powders: 39% off on average (our mark is 25%), and 10 are too large in size; the changes between them are 59% off (mark 50%), and 26 of 33 go the right way. This missed our marks. r²SCAN+rVV10's adsorption energies of water and ammonia, with no vibrations, against 6 from thermal desorption off single faces of TiO2 and MgO: 24% off on average (our mark is 25%), and 5 are too large in size; the changes between them are 40% off (mark 50%), and 6 of 6 go the right way. This met our marks. r²SCAN+rVV10's surface energies with water, against 7 measured on powders: 62% off on average (our mark is 25%), and 0 are too large in size; the changes between them are 92% off (mark 50%), and 13 of 17 go the right way. This missed our marks. A search with twice the effort, from another seed, found a lower form, by over 0.02 J/m², in 3 of 34 films with an ending or moved ions that keep their phase. The largest gain was 0.09 J/m², or 8% of their mean surface energy. The records give the forms so found, but a film with no such start may have missed as much."], "members": [{"member": "1 × (NH3 taken up) on each face", "r²SCAN+rVV10": 0.987, "r²SCAN": 0.877, "PBEsol": 0.795, "LDA": 0.801, "one-shot HSE06": 0.886, "HSE06": 0.882}, {"member": "2 × (NH3 taken up) on each face", "r²SCAN+rVV10": 0.679, "r²SCAN": 0.673, "PBEsol": 0.575, "LDA": 0.326, "one-shot HSE06": 0.764, "HSE06": 0.758}], "agreement": {"margin": 0.02, "all methods": {"on_each_member's_sign": {"agree": 2, "disagree": 0}, "on_each_pair's_order": {"agree": 1, "disagree": 0}}, "r²SCAN against r²SCAN+rVV10": {"on_each_member's_sign": {"agree": 2, "disagree": 0}, "on_each_pair's_order": {"agree": 1, "disagree": 0}, "mean_difference": -0.058, "mean_absolute_difference_as_percent_of_the_mean_size": 7.0, "mean_absolute_difference_in_changes_between_members_as_percent_of_their_mean_size": 33.8}, "PBEsol against r²SCAN+rVV10": {"on_each_member's_sign": {"agree": 2, "disagree": 0}, "on_each_pair's_order": {"agree": 1, "disagree": 0}, "mean_difference": -0.148, "mean_absolute_difference_as_percent_of_the_mean_size": 17.8, "mean_absolute_difference_in_changes_between_members_as_percent_of_their_mean_size": 28.6}, "LDA against r²SCAN+rVV10": {"on_each_member's_sign": {"agree": 2, "disagree": 0}, "on_each_pair's_order": {"agree": 1, "disagree": 0}, "mean_difference": -0.269, "mean_absolute_difference_as_percent_of_the_mean_size": 32.4, "mean_absolute_difference_in_changes_between_members_as_percent_of_their_mean_size": 54.2}, "one-shot HSE06 against r²SCAN+rVV10": {"on_each_member's_sign": {"agree": 2, "disagree": 0}, "on_each_pair's_order": {"agree": 1, "disagree": 0}, "mean_difference": -0.008, "mean_absolute_difference_as_percent_of_the_mean_size": 11.2, "mean_absolute_difference_in_changes_between_members_as_percent_of_their_mean_size": 60.4}, "HSE06 against r²SCAN+rVV10": {"on_each_member's_sign": {"agree": 2, "disagree": 0}, "on_each_pair's_order": {"agree": 1, "disagree": 0}, "mean_difference": -0.013, "mean_absolute_difference_as_percent_of_the_mean_size": 11.0, "mean_absolute_difference_in_changes_between_members_as_percent_of_their_mean_size": 59.7}}}, {"quantity": "the film's energy over the compound's usual crystal, against free NH3 at 0 K, in meV per cation", "methods_and_checks": ["Single points, in VASP unless another code is named, on r²SCAN+rVV10 structures that the learned potential PET-MAD searched, at 0 K with static nuclei. One-shot HSE06 is HSE06's energy and levels on r²SCAN+rVV10's orbitals, without self-consistency. r²SCAN+rVV10's adsorption energies of water, with no vibrations, against 10 heats measured on oxides' powders: 39% off on average (our mark is 25%), and 10 are too large in size; the changes between them are 59% off (mark 50%), and 26 of 33 go the right way. This missed our marks. r²SCAN+rVV10's adsorption energies of water and ammonia, with no vibrations, against 6 from thermal desorption off single faces of TiO2 and MgO: 24% off on average (our mark is 25%), and 5 are too large in size; the changes between them are 40% off (mark 50%), and 6 of 6 go the right way. This met our marks. r²SCAN+rVV10's surface energies with water, against 7 measured on powders: 62% off on average (our mark is 25%), and 0 are too large in size; the changes between them are 92% off (mark 50%), and 13 of 17 go the right way. This missed our marks. A search with twice the effort, from another seed, found a lower form, by over 0.02 J/m², in 3 of 34 films with an ending or moved ions that keep their phase. The largest gain was 0.09 J/m², or 8% of their mean surface energy. The records give the forms so found, but a film with no such start may have missed as much."], "members": [{"member": "1 × (NH3 taken up) on each face", "r²SCAN+rVV10": 275.2, "r²SCAN": 244.6, "PBEsol": 221.6, "LDA": 223.3, "one-shot HSE06": 246.9, "HSE06": 245.9}, {"member": "2 × (NH3 taken up) on each face", "r²SCAN+rVV10": 189.4, "r²SCAN": 187.6, "PBEsol": 160.4, "LDA": 90.9, "one-shot HSE06": 213.1, "HSE06": 211.4}], "agreement": {"margin": 3.0, "all methods": {"on_each_member's_sign": {"agree": 2, "disagree": 0}, "on_each_pair's_order": {"agree": 1, "disagree": 0}}, "r²SCAN against r²SCAN+rVV10": {"on_each_member's_sign": {"agree": 2, "disagree": 0}, "on_each_pair's_order": {"agree": 1, "disagree": 0}, "mean_difference": -16.2, "mean_absolute_difference_as_percent_of_the_mean_size": 7.0, "mean_absolute_difference_in_changes_between_members_as_percent_of_their_mean_size": 33.6}, "PBEsol against r²SCAN+rVV10": {"on_each_member's_sign": {"agree": 2, "disagree": 0}, "on_each_pair's_order": {"agree": 1, "disagree": 0}, "mean_difference": -41.3, "mean_absolute_difference_as_percent_of_the_mean_size": 17.8, "mean_absolute_difference_in_changes_between_members_as_percent_of_their_mean_size": 28.7}, "LDA against r²SCAN+rVV10": {"on_each_member's_sign": {"agree": 2, "disagree": 0}, "on_each_pair's_order": {"agree": 1, "disagree": 0}, "mean_difference": -75.2, "mean_absolute_difference_as_percent_of_the_mean_size": 32.4, "mean_absolute_difference_in_changes_between_members_as_percent_of_their_mean_size": 54.3}, "one-shot HSE06 against r²SCAN+rVV10": {"on_each_member's_sign": {"agree": 2, "disagree": 0}, "on_each_pair's_order": {"agree": 1, "disagree": 0}, "mean_difference": -2.3, "mean_absolute_difference_as_percent_of_the_mean_size": 11.2, "mean_absolute_difference_in_changes_between_members_as_percent_of_their_mean_size": 60.6}, "HSE06 against r²SCAN+rVV10": {"on_each_member's_sign": {"agree": 2, "disagree": 0}, "on_each_pair's_order": {"agree": 1, "disagree": 0}, "mean_difference": -3.65, "mean_absolute_difference_as_percent_of_the_mean_size": 11.0, "mean_absolute_difference_in_changes_between_members_as_percent_of_their_mean_size": 59.8}}}, {"quantity": "the energy of the change from the bare film, against free NH3 at 0 K, in eV for each (NH3 taken up)", "methods_and_checks": ["Single points, in VASP unless another code is named, on r²SCAN+rVV10 structures that the learned potential PET-MAD searched, at 0 K with static nuclei. One-shot HSE06 is HSE06's energy and levels on r²SCAN+rVV10's orbitals, without self-consistency. r²SCAN+rVV10's adsorption energies of water, with no vibrations, against 10 heats measured on oxides' powders: 39% off on average (our mark is 25%), and 10 are too large in size; the changes between them are 59% off (mark 50%), and 26 of 33 go the right way. This missed our marks. r²SCAN+rVV10's adsorption energies of water and ammonia, with no vibrations, against 6 from thermal desorption off single faces of TiO2 and MgO: 24% off on average (our mark is 25%), and 5 are too large in size; the changes between them are 40% off (mark 50%), and 6 of 6 go the right way. This met our marks. r²SCAN+rVV10's surface energies with water, against 7 measured on powders: 62% off on average (our mark is 25%), and 0 are too large in size; the changes between them are 92% off (mark 50%), and 13 of 17 go the right way. This missed our marks. A search with twice the effort, from another seed, found a lower form, by over 0.02 J/m², in 3 of 34 films with an ending or moved ions that keep their phase. The largest gain was 0.09 J/m², or 8% of their mean surface energy. The records give the forms so found, but a film with no such start may have missed as much."], "members": [{"member": "1 × (NH3 taken up) on each face", "r²SCAN+rVV10": -1.029, "r²SCAN": -0.854, "PBEsol": -0.897, "LDA": -1.303, "one-shot HSE06": -0.685, "HSE06": -0.693}, {"member": "2 × (NH3 taken up) on each face", "r²SCAN+rVV10": -0.772, "r²SCAN": -0.598, "PBEsol": -0.632, "LDA": -1.049, "one-shot HSE06": -0.444, "HSE06": -0.45}], "agreement": {"margin": 0.03, "all methods": {"on_each_member's_sign": {"agree": 2, "disagree": 0}, "on_each_pair's_order": {"agree": 1, "disagree": 0}}, "r²SCAN against r²SCAN+rVV10": {"on_each_member's_sign": {"agree": 2, "disagree": 0}, "on_each_pair's_order": {"agree": 1, "disagree": 0}, "mean_difference": 0.174, "mean_absolute_difference_as_percent_of_the_mean_size": 19.4, "mean_absolute_difference_in_changes_between_members_as_percent_of_their_mean_size": 0.4}, "PBEsol against r²SCAN+rVV10": {"on_each_member's_sign": {"agree": 2, "disagree": 0}, "on_each_pair's_order": {"agree": 1, "disagree": 0}, "mean_difference": 0.136, "mean_absolute_difference_as_percent_of_the_mean_size": 15.1, "mean_absolute_difference_in_changes_between_members_as_percent_of_their_mean_size": 3.1}, "LDA against r²SCAN+rVV10": {"on_each_member's_sign": {"agree": 2, "disagree": 0}, "on_each_pair's_order": {"agree": 1, "disagree": 0}, "mean_difference": -0.275, "mean_absolute_difference_as_percent_of_the_mean_size": 30.6, "mean_absolute_difference_in_changes_between_members_as_percent_of_their_mean_size": 1.2}, "one-shot HSE06 against r²SCAN+rVV10": {"on_each_member's_sign": {"agree": 2, "disagree": 0}, "on_each_pair's_order": {"agree": 1, "disagree": 0}, "mean_difference": 0.336, "mean_absolute_difference_as_percent_of_the_mean_size": 37.3, "mean_absolute_difference_in_changes_between_members_as_percent_of_their_mean_size": 6.2}, "HSE06 against r²SCAN+rVV10": {"on_each_member's_sign": {"agree": 2, "disagree": 0}, "on_each_pair's_order": {"agree": 1, "disagree": 0}, "mean_difference": 0.329, "mean_absolute_difference_as_percent_of_the_mean_size": 36.5, "mean_absolute_difference_in_changes_between_members_as_percent_of_their_mean_size": 5.4}}}, {"quantity": "the mean surface energy of its two faces, against free HF and H2O at 0 K, in J/m²", "methods_and_checks": ["Single points, in VASP unless another code is named, on r²SCAN+rVV10 structures that the learned potential PET-MAD searched, at 0 K with static nuclei. One-shot HSE06 is HSE06's energy and levels on r²SCAN+rVV10's orbitals, without self-consistency. It hasn't been checked against measurements. A search with twice the effort, from another seed, found a lower form, by over 0.02 J/m², in 3 of 34 films with an ending or moved ions that keep their phase. The largest gain was 0.09 J/m², or 8% of their mean surface energy. The records give the forms so found, but a film with no such start may have missed as much."], "members": [{"member": "1 × (O replaced by 2 F) on each face", "r²SCAN+rVV10": 0.316, "r²SCAN": 0.133, "PBEsol": 0.196, "LDA": 0.258, "one-shot HSE06": 0.148, "HSE06": 0.145}, {"member": "2 × (O replaced by 2 F) on each face", "r²SCAN+rVV10": -1.077, "r²SCAN": -1.211, "PBEsol": -1.025, "LDA": -1.141, "one-shot HSE06": -1.088, "HSE06": -1.094}], "agreement": {"margin": 0.02, "all methods": {"on_each_member's_sign": {"agree": 2, "disagree": 0}, "on_each_pair's_order": {"agree": 1, "disagree": 0}}, "r²SCAN against r²SCAN+rVV10": {"on_each_member's_sign": {"agree": 2, "disagree": 0}, "on_each_pair's_order": {"agree": 1, "disagree": 0}, "mean_difference": -0.159, "mean_absolute_difference_as_percent_of_the_mean_size": 22.8, "mean_absolute_difference_in_changes_between_members_as_percent_of_their_mean_size": 3.5}, "PBEsol against r²SCAN+rVV10": {"on_each_member's_sign": {"agree": 2, "disagree": 0}, "on_each_pair's_order": {"agree": 1, "disagree": 0}, "mean_difference": -0.034, "mean_absolute_difference_as_percent_of_the_mean_size": 12.3, "mean_absolute_difference_in_changes_between_members_as_percent_of_their_mean_size": 12.3}, "LDA against r²SCAN+rVV10": {"on_each_member's_sign": {"agree": 2, "disagree": 0}, "on_each_pair's_order": {"agree": 1, "disagree": 0}, "mean_difference": -0.061, "mean_absolute_difference_as_percent_of_the_mean_size": 8.8, "mean_absolute_difference_in_changes_between_members_as_percent_of_their_mean_size": 0.4}, "one-shot HSE06 against r²SCAN+rVV10": {"on_each_member's_sign": {"agree": 2, "disagree": 0}, "on_each_pair's_order": {"agree": 1, "disagree": 0}, "mean_difference": -0.0895, "mean_absolute_difference_as_percent_of_the_mean_size": 12.8, "mean_absolute_difference_in_changes_between_members_as_percent_of_their_mean_size": 11.3}, "HSE06 against r²SCAN+rVV10": {"on_each_member's_sign": {"agree": 2, "disagree": 0}, "on_each_pair's_order": {"agree": 1, "disagree": 0}, "mean_difference": -0.094, "mean_absolute_difference_as_percent_of_the_mean_size": 13.5, "mean_absolute_difference_in_changes_between_members_as_percent_of_their_mean_size": 11.1}}}, {"quantity": "the film's energy over the compound's usual crystal, against free HF and H2O at 0 K, in meV per cation", "methods_and_checks": ["Single points, in VASP unless another code is named, on r²SCAN+rVV10 structures that the learned potential PET-MAD searched, at 0 K with static nuclei. One-shot HSE06 is HSE06's energy and levels on r²SCAN+rVV10's orbitals, without self-consistency. It hasn't been checked against measurements. A search with twice the effort, from another seed, found a lower form, by over 0.02 J/m², in 3 of 34 films with an ending or moved ions that keep their phase. The largest gain was 0.09 J/m², or 8% of their mean surface energy. The records give the forms so found, but a film with no such start may have missed as much."], "members": [{"member": "1 × (O replaced by 2 F) on each face", "r²SCAN+rVV10": 88.1, "r²SCAN": 37.1, "PBEsol": 54.7, "LDA": 72.0, "one-shot HSE06": 41.2, "HSE06": 40.4}, {"member": "2 × (O replaced by 2 F) on each face", "r²SCAN+rVV10": -300.3, "r²SCAN": -337.6, "PBEsol": -285.7, "LDA": -318.1, "one-shot HSE06": -303.2, "HSE06": -305.1}], "agreement": {"margin": 3.0, "all methods": {"on_each_member's_sign": {"agree": 2, "disagree": 0}, "on_each_pair's_order": {"agree": 1, "disagree": 0}}, "r²SCAN against r²SCAN+rVV10": {"on_each_member's_sign": {"agree": 2, "disagree": 0}, "on_each_pair's_order": {"agree": 1, "disagree": 0}, "mean_difference": -44.2, "mean_absolute_difference_as_percent_of_the_mean_size": 22.7, "mean_absolute_difference_in_changes_between_members_as_percent_of_their_mean_size": 3.5}, "PBEsol against r²SCAN+rVV10": {"on_each_member's_sign": {"agree": 2, "disagree": 0}, "on_each_pair's_order": {"agree": 1, "disagree": 0}, "mean_difference": -9.4, "mean_absolute_difference_as_percent_of_the_mean_size": 12.4, "mean_absolute_difference_in_changes_between_members_as_percent_of_their_mean_size": 12.4}, "LDA against r²SCAN+rVV10": {"on_each_member's_sign": {"agree": 2, "disagree": 0}, "on_each_pair's_order": {"agree": 1, "disagree": 0}, "mean_difference": -17.0, "mean_absolute_difference_as_percent_of_the_mean_size": 8.7, "mean_absolute_difference_in_changes_between_members_as_percent_of_their_mean_size": 0.4}, "one-shot HSE06 against r²SCAN+rVV10": {"on_each_member's_sign": {"agree": 2, "disagree": 0}, "on_each_pair's_order": {"agree": 1, "disagree": 0}, "mean_difference": -24.9, "mean_absolute_difference_as_percent_of_the_mean_size": 12.8, "mean_absolute_difference_in_changes_between_members_as_percent_of_their_mean_size": 11.3}, "HSE06 against r²SCAN+rVV10": {"on_each_member's_sign": {"agree": 2, "disagree": 0}, "on_each_pair's_order": {"agree": 1, "disagree": 0}, "mean_difference": -26.3, "mean_absolute_difference_as_percent_of_the_mean_size": 13.5, "mean_absolute_difference_in_changes_between_members_as_percent_of_their_mean_size": 11.0}}}, {"quantity": "the energy of the change from the bare film, against free HF and H2O at 0 K, in eV for each (O replaced by 2 F)", "methods_and_checks": ["Single points, in VASP unless another code is named, on r²SCAN+rVV10 structures that the learned potential PET-MAD searched, at 0 K with static nuclei. One-shot HSE06 is HSE06's energy and levels on r²SCAN+rVV10's orbitals, without self-consistency. It hasn't been checked against measurements. A search with twice the effort, from another seed, found a lower form, by over 0.02 J/m², in 3 of 34 films with an ending or moved ions that keep their phase. The largest gain was 0.09 J/m², or 8% of their mean surface energy. The records give the forms so found, but a film with no such start may have missed as much."], "members": [{"member": "1 × (O replaced by 2 F) on each face", "r²SCAN+rVV10": -2.151, "r²SCAN": -2.099, "PBEsol": -1.898, "LDA": -2.211, "one-shot HSE06": -1.919, "HSE06": -1.926}, {"member": "2 × (O replaced by 2 F) on each face", "r²SCAN+rVV10": -2.241, "r²SCAN": -2.173, "PBEsol": -1.97, "LDA": -2.276, "one-shot HSE06": -1.993, "HSE06": -1.999}], "agreement": {"margin": 0.03, "all methods": {"on_each_member's_sign": {"agree": 2, "disagree": 0}, "on_each_pair's_order": {"agree": 1, "disagree": 0}}, "r²SCAN against r²SCAN+rVV10": {"on_each_member's_sign": {"agree": 2, "disagree": 0}, "on_each_pair's_order": {"agree": 1, "disagree": 0}, "mean_difference": 0.06, "mean_absolute_difference_as_percent_of_the_mean_size": 2.7, "mean_absolute_difference_in_changes_between_members_as_percent_of_their_mean_size": 17.8}, "PBEsol against r²SCAN+rVV10": {"on_each_member's_sign": {"agree": 2, "disagree": 0}, "on_each_pair's_order": {"agree": 1, "disagree": 0}, "mean_difference": 0.262, "mean_absolute_difference_as_percent_of_the_mean_size": 11.9, "mean_absolute_difference_in_changes_between_members_as_percent_of_their_mean_size": 20.0}, "LDA against r²SCAN+rVV10": {"on_each_member's_sign": {"agree": 2, "disagree": 0}, "on_each_pair's_order": {"agree": 1, "disagree": 0}, "mean_difference": -0.0475, "mean_absolute_difference_as_percent_of_the_mean_size": 2.2, "mean_absolute_difference_in_changes_between_members_as_percent_of_their_mean_size": 27.8}, "one-shot HSE06 against r²SCAN+rVV10": {"on_each_member's_sign": {"agree": 2, "disagree": 0}, "on_each_pair's_order": {"agree": 1, "disagree": 0}, "mean_difference": 0.24, "mean_absolute_difference_as_percent_of_the_mean_size": 10.9, "mean_absolute_difference_in_changes_between_members_as_percent_of_their_mean_size": 17.8}, "HSE06 against r²SCAN+rVV10": {"on_each_member's_sign": {"agree": 2, "disagree": 0}, "on_each_pair's_order": {"agree": 1, "disagree": 0}, "mean_difference": 0.233, "mean_absolute_difference_as_percent_of_the_mean_size": 10.6, "mean_absolute_difference_in_changes_between_members_as_percent_of_their_mean_size": 18.9}}}, {"quantity": "the mean surface energy of its two faces, against free NH3 and H2O at 0 K, in J/m²", "methods_and_checks": ["Single points, in VASP unless another code is named, on r²SCAN+rVV10 structures that the learned potential PET-MAD searched, at 0 K with static nuclei. One-shot HSE06 is HSE06's energy and levels on r²SCAN+rVV10's orbitals, without self-consistency. It hasn't been checked against measurements. A search with twice the effort, from another seed, found a lower form, by over 0.02 J/m², in 3 of 34 films with an ending or moved ions that keep their phase. The largest gain was 0.09 J/m², or 8% of their mean surface energy. The records give the forms so found, but a film with no such start may have missed as much."], "members": [{"member": "1 × (O replaced by NH) on each face", "r²SCAN+rVV10": 2.303, "r²SCAN": 2.111, "PBEsol": 2.007, "LDA": 2.238, "one-shot HSE06": 1.977, "HSE06": 1.981}, {"member": "2 × (O replaced by NH) on each face", "r²SCAN+rVV10": 2.892, "r²SCAN": 2.726, "PBEsol": 2.499, "LDA": 2.725, "one-shot HSE06": 2.512, "HSE06": 2.515}, {"member": "1 × (3 O replaced by 2 N) on each face", "r²SCAN+rVV10": 5.155, "r²SCAN": 4.912, "PBEsol": 4.433, "LDA": 4.831, "one-shot HSE06": 4.547, "HSE06": 4.549}], "agreement": {"margin": 0.02, "all methods": {"on_each_member's_sign": {"agree": 3, "disagree": 0}, "on_each_pair's_order": {"agree": 3, "disagree": 0}}, "r²SCAN against r²SCAN+rVV10": {"on_each_member's_sign": {"agree": 3, "disagree": 0}, "on_each_pair's_order": {"agree": 3, "disagree": 0}, "mean_difference": -0.2, "mean_absolute_difference_as_percent_of_the_mean_size": 5.8, "mean_absolute_difference_in_changes_between_members_as_percent_of_their_mean_size": 2.7}, "PBEsol against r²SCAN+rVV10": {"on_each_member's_sign": {"agree": 3, "disagree": 0}, "on_each_pair's_order": {"agree": 3, "disagree": 0}, "mean_difference": -0.47, "mean_absolute_difference_as_percent_of_the_mean_size": 13.6, "mean_absolute_difference_in_changes_between_members_as_percent_of_their_mean_size": 14.9}, "LDA against r²SCAN+rVV10": {"on_each_member's_sign": {"agree": 3, "disagree": 0}, "on_each_pair's_order": {"agree": 3, "disagree": 0}, "mean_difference": -0.185, "mean_absolute_difference_as_percent_of_the_mean_size": 5.4, "mean_absolute_difference_in_changes_between_members_as_percent_of_their_mean_size": 9.1}, "one-shot HSE06 against r²SCAN+rVV10": {"on_each_member's_sign": {"agree": 3, "disagree": 0}, "on_each_pair's_order": {"agree": 3, "disagree": 0}, "mean_difference": -0.438, "mean_absolute_difference_as_percent_of_the_mean_size": 12.7, "mean_absolute_difference_in_changes_between_members_as_percent_of_their_mean_size": 9.9}, "HSE06 against r²SCAN+rVV10": {"on_each_member's_sign": {"agree": 3, "disagree": 0}, "on_each_pair's_order": {"agree": 3, "disagree": 0}, "mean_difference": -0.435, "mean_absolute_difference_as_percent_of_the_mean_size": 12.6, "mean_absolute_difference_in_changes_between_members_as_percent_of_their_mean_size": 10.0}}}, {"quantity": "the film's energy over the compound's usual crystal, against free NH3 and H2O at 0 K, in meV per cation", "methods_and_checks": ["Single points, in VASP unless another code is named, on r²SCAN+rVV10 structures that the learned potential PET-MAD searched, at 0 K with static nuclei. One-shot HSE06 is HSE06's energy and levels on r²SCAN+rVV10's orbitals, without self-consistency. It hasn't been checked against measurements. A search with twice the effort, from another seed, found a lower form, by over 0.02 J/m², in 3 of 34 films with an ending or moved ions that keep their phase. The largest gain was 0.09 J/m², or 8% of their mean surface energy. The records give the forms so found, but a film with no such start may have missed as much."], "members": [{"member": "1 × (O replaced by NH) on each face", "r²SCAN+rVV10": 642.0, "r²SCAN": 588.4, "PBEsol": 559.6, "LDA": 623.9, "one-shot HSE06": 551.2, "HSE06": 552.2}, {"member": "2 × (O replaced by NH) on each face", "r²SCAN+rVV10": 806.3, "r²SCAN": 759.8, "PBEsol": 696.6, "LDA": 759.7, "one-shot HSE06": 700.4, "HSE06": 701.2}, {"member": "1 × (3 O replaced by 2 N) on each face", "r²SCAN+rVV10": 1436.9, "r²SCAN": 1369.4, "PBEsol": 1235.8, "LDA": 1346.7, "one-shot HSE06": 1267.7, "HSE06": 1268.2}], "agreement": {"margin": 3.0, "all methods": {"on_each_member's_sign": {"agree": 3, "disagree": 0}, "on_each_pair's_order": {"agree": 3, "disagree": 0}}, "r²SCAN against r²SCAN+rVV10": {"on_each_member's_sign": {"agree": 3, "disagree": 0}, "on_each_pair's_order": {"agree": 3, "disagree": 0}, "mean_difference": -55.9, "mean_absolute_difference_as_percent_of_the_mean_size": 5.8, "mean_absolute_difference_in_changes_between_members_as_percent_of_their_mean_size": 2.6}, "PBEsol against r²SCAN+rVV10": {"on_each_member's_sign": {"agree": 3, "disagree": 0}, "on_each_pair's_order": {"agree": 3, "disagree": 0}, "mean_difference": -131.0, "mean_absolute_difference_as_percent_of_the_mean_size": 13.6, "mean_absolute_difference_in_changes_between_members_as_percent_of_their_mean_size": 14.9}, "LDA against r²SCAN+rVV10": {"on_each_member's_sign": {"agree": 3, "disagree": 0}, "on_each_pair's_order": {"agree": 3, "disagree": 0}, "mean_difference": -51.6, "mean_absolute_difference_as_percent_of_the_mean_size": 5.4, "mean_absolute_difference_in_changes_between_members_as_percent_of_their_mean_size": 9.1}, "one-shot HSE06 against r²SCAN+rVV10": {"on_each_member's_sign": {"agree": 3, "disagree": 0}, "on_each_pair's_order": {"agree": 3, "disagree": 0}, "mean_difference": -122.0, "mean_absolute_difference_as_percent_of_the_mean_size": 12.7, "mean_absolute_difference_in_changes_between_members_as_percent_of_their_mean_size": 9.9}, "HSE06 against r²SCAN+rVV10": {"on_each_member's_sign": {"agree": 3, "disagree": 0}, "on_each_pair's_order": {"agree": 3, "disagree": 0}, "mean_difference": -121.0, "mean_absolute_difference_as_percent_of_the_mean_size": 12.6, "mean_absolute_difference_in_changes_between_members_as_percent_of_their_mean_size": 9.9}}}, {"quantity": "the energy of the change from the bare film, against free NH3 and H2O at 0 K, in eV for each (O replaced by NH)", "methods_and_checks": ["Single points, in VASP unless another code is named, on r²SCAN+rVV10 structures that the learned potential PET-MAD searched, at 0 K with static nuclei. One-shot HSE06 is HSE06's energy and levels on r²SCAN+rVV10's orbitals, without self-consistency. It hasn't been checked against measurements. A search with twice the effort, from another seed, found a lower form, by over 0.02 J/m², in 3 of 34 films with an ending or moved ions that keep their phase. The largest gain was 0.09 J/m², or 8% of their mean surface energy. The records give the forms so found, but a film with no such start may have missed as much."], "members": [{"member": "1 × (O replaced by NH) on each face", "r²SCAN+rVV10": 1.173, "r²SCAN": 1.21, "PBEsol": 1.131, "LDA": 1.1, "one-shot HSE06": 1.141, "HSE06": 1.145}, {"member": "2 × (O replaced by NH) on each face", "r²SCAN+rVV10": 1.079, "r²SCAN": 1.119, "PBEsol": 0.977, "LDA": 0.958, "one-shot HSE06": 1.018, "HSE06": 1.019}], "agreement": {"margin": 0.03, "all methods": {"on_each_member's_sign": {"agree": 2, "disagree": 0}, "on_each_pair's_order": {"agree": 1, "disagree": 0}}, "r²SCAN against r²SCAN+rVV10": {"on_each_member's_sign": {"agree": 2, "disagree": 0}, "on_each_pair's_order": {"agree": 1, "disagree": 0}, "mean_difference": 0.0385, "mean_absolute_difference_as_percent_of_the_mean_size": 3.4, "mean_absolute_difference_in_changes_between_members_as_percent_of_their_mean_size": 3.2}, "PBEsol against r²SCAN+rVV10": {"on_each_member's_sign": {"agree": 2, "disagree": 0}, "on_each_pair's_order": {"agree": 1, "disagree": 0}, "mean_difference": -0.072, "mean_absolute_difference_as_percent_of_the_mean_size": 6.4, "mean_absolute_difference_in_changes_between_members_as_percent_of_their_mean_size": 63.8}, "LDA against r²SCAN+rVV10": {"on_each_member's_sign": {"agree": 2, "disagree": 0}, "on_each_pair's_order": {"agree": 1, "disagree": 0}, "mean_difference": -0.097, "mean_absolute_difference_as_percent_of_the_mean_size": 8.6, "mean_absolute_difference_in_changes_between_members_as_percent_of_their_mean_size": 51.1}, "one-shot HSE06 against r²SCAN+rVV10": {"on_each_member's_sign": {"agree": 2, "disagree": 0}, "on_each_pair's_order": {"agree": 1, "disagree": 0}, "mean_difference": -0.0465, "mean_absolute_difference_as_percent_of_the_mean_size": 4.1, "mean_absolute_difference_in_changes_between_members_as_percent_of_their_mean_size": 30.9}, "HSE06 against r²SCAN+rVV10": {"on_each_member's_sign": {"agree": 2, "disagree": 0}, "on_each_pair's_order": {"agree": 1, "disagree": 0}, "mean_difference": -0.044, "mean_absolute_difference_as_percent_of_the_mean_size": 3.9, "mean_absolute_difference_in_changes_between_members_as_percent_of_their_mean_size": 34.0}}}, {"quantity": "the mean surface energy of its two faces, against free O2 at 0 K, in J/m²", "methods_and_checks": ["Single points, in VASP unless another code is named, on r²SCAN+rVV10 structures that the learned potential PET-MAD searched, at 0 K with static nuclei. One-shot HSE06 is HSE06's energy and levels on r²SCAN+rVV10's orbitals, without self-consistency. It hasn't been checked against measurements. A search with twice the effort, from another seed, found a lower form, by over 0.02 J/m², in 3 of 34 films with an ending or moved ions that keep their phase. The largest gain was 0.09 J/m², or 8% of their mean surface energy. The records give the forms so found, but a film with no such start may have missed as much."], "members": [{"member": "1 × (O added as a peroxide) on each face", "r²SCAN+rVV10": 1.494, "r²SCAN": 1.349, "PBEsol": 1.191, "LDA": 1.26, "one-shot HSE06": 1.348, "HSE06": 1.341}, {"member": "2 × (O added as a peroxide) on each face", "r²SCAN+rVV10": 1.52, "r²SCAN": 1.451, "PBEsol": 1.193, "LDA": 1.052, "one-shot HSE06": 1.548, "HSE06": 1.535}], "agreement": {"margin": 0.02, "all methods": {"on_each_member's_sign": {"agree": 2, "disagree": 0}, "on_each_pair's_order": {"agree": 0, "disagree": 1}}, "r²SCAN against r²SCAN+rVV10": {"on_each_member's_sign": {"agree": 2, "disagree": 0}, "on_each_pair's_order": {"agree": 1, "disagree": 0}, "mean_difference": -0.107, "mean_absolute_difference_as_percent_of_the_mean_size": 7.1, "mean_absolute_difference_in_changes_between_members_as_percent_of_their_mean_size": 292.3}, "PBEsol against r²SCAN+rVV10": {"on_each_member's_sign": {"agree": 2, "disagree": 0}, "on_each_pair's_order": {"agree": 0, "disagree": 0, "too_close_to_tell": 1}, "mean_difference": -0.315, "mean_absolute_difference_as_percent_of_the_mean_size": 20.9, "mean_absolute_difference_in_changes_between_members_as_percent_of_their_mean_size": 92.3}, "LDA against r²SCAN+rVV10": {"on_each_member's_sign": {"agree": 2, "disagree": 0}, "on_each_pair's_order": {"agree": 0, "disagree": 1}, "mean_difference": -0.351, "mean_absolute_difference_as_percent_of_the_mean_size": 23.3, "mean_absolute_difference_in_changes_between_members_as_percent_of_their_mean_size": 900.0}, "one-shot HSE06 against r²SCAN+rVV10": {"on_each_member's_sign": {"agree": 2, "disagree": 0}, "on_each_pair's_order": {"agree": 1, "disagree": 0}, "mean_difference": -0.059, "mean_absolute_difference_as_percent_of_the_mean_size": 5.8, "mean_absolute_difference_in_changes_between_members_as_percent_of_their_mean_size": 669.2}, "HSE06 against r²SCAN+rVV10": {"on_each_member's_sign": {"agree": 2, "disagree": 0}, "on_each_pair's_order": {"agree": 1, "disagree": 0}, "mean_difference": -0.069, "mean_absolute_difference_as_percent_of_the_mean_size": 5.6, "mean_absolute_difference_in_changes_between_members_as_percent_of_their_mean_size": 646.2}}}, {"quantity": "the film's energy over the compound's usual crystal, against free O2 at 0 K, in meV per cation", "methods_and_checks": ["Single points, in VASP unless another code is named, on r²SCAN+rVV10 structures that the learned potential PET-MAD searched, at 0 K with static nuclei. One-shot HSE06 is HSE06's energy and levels on r²SCAN+rVV10's orbitals, without self-consistency. It hasn't been checked against measurements. A search with twice the effort, from another seed, found a lower form, by over 0.02 J/m², in 3 of 34 films with an ending or moved ions that keep their phase. The largest gain was 0.09 J/m², or 8% of their mean surface energy. The records give the forms so found, but a film with no such start may have missed as much."], "members": [{"member": "1 × (O added as a peroxide) on each face", "r²SCAN+rVV10": 416.4, "r²SCAN": 376.1, "PBEsol": 332.1, "LDA": 351.2, "one-shot HSE06": 375.7, "HSE06": 373.8}, {"member": "2 × (O added as a peroxide) on each face", "r²SCAN+rVV10": 423.7, "r²SCAN": 404.5, "PBEsol": 332.6, "LDA": 293.2, "one-shot HSE06": 431.7, "HSE06": 427.8}], "agreement": {"margin": 3.0, "all methods": {"on_each_member's_sign": {"agree": 2, "disagree": 0}, "on_each_pair's_order": {"agree": 0, "disagree": 1}}, "r²SCAN against r²SCAN+rVV10": {"on_each_member's_sign": {"agree": 2, "disagree": 0}, "on_each_pair's_order": {"agree": 1, "disagree": 0}, "mean_difference": -29.7, "mean_absolute_difference_as_percent_of_the_mean_size": 7.1, "mean_absolute_difference_in_changes_between_members_as_percent_of_their_mean_size": 289.0}, "PBEsol against r²SCAN+rVV10": {"on_each_member's_sign": {"agree": 2, "disagree": 0}, "on_each_pair's_order": {"agree": 0, "disagree": 0, "too_close_to_tell": 1}, "mean_difference": -87.7, "mean_absolute_difference_as_percent_of_the_mean_size": 20.9, "mean_absolute_difference_in_changes_between_members_as_percent_of_their_mean_size": 93.2}, "LDA against r²SCAN+rVV10": {"on_each_member's_sign": {"agree": 2, "disagree": 0}, "on_each_pair's_order": {"agree": 0, "disagree": 1}, "mean_difference": -97.8, "mean_absolute_difference_as_percent_of_the_mean_size": 23.3, "mean_absolute_difference_in_changes_between_members_as_percent_of_their_mean_size": 894.5}, "one-shot HSE06 against r²SCAN+rVV10": {"on_each_member's_sign": {"agree": 2, "disagree": 0}, "on_each_pair's_order": {"agree": 1, "disagree": 0}, "mean_difference": -16.3, "mean_absolute_difference_as_percent_of_the_mean_size": 5.8, "mean_absolute_difference_in_changes_between_members_as_percent_of_their_mean_size": 667.1}, "HSE06 against r²SCAN+rVV10": {"on_each_member's_sign": {"agree": 2, "disagree": 0}, "on_each_pair's_order": {"agree": 1, "disagree": 0}, "mean_difference": -19.2, "mean_absolute_difference_as_percent_of_the_mean_size": 5.6, "mean_absolute_difference_in_changes_between_members_as_percent_of_their_mean_size": 639.7}}}, {"quantity": "the energy of the change from the bare film, against free O2 at 0 K, in eV for each (O added as a peroxide)", "methods_and_checks": ["Single points, in VASP unless another code is named, on r²SCAN+rVV10 structures that the learned potential PET-MAD searched, at 0 K with static nuclei. One-shot HSE06 is HSE06's energy and levels on r²SCAN+rVV10's orbitals, without self-consistency. It hasn't been checked against measurements. A search with twice the effort, from another seed, found a lower form, by over 0.02 J/m², in 3 of 34 films with an ending or moved ions that keep their phase. The largest gain was 0.09 J/m², or 8% of their mean surface energy. The records give the forms so found, but a film with no such start may have missed as much."], "members": [{"member": "1 × (O added as a peroxide) on each face", "r²SCAN+rVV10": -0.181, "r²SCAN": -0.065, "PBEsol": -0.234, "LDA": -0.536, "one-shot HSE06": 0.088, "HSE06": 0.074}, {"member": "2 × (O added as a peroxide) on each face", "r²SCAN+rVV10": -0.069, "r²SCAN": 0.053, "PBEsol": -0.115, "LDA": -0.442, "one-shot HSE06": 0.212, "HSE06": 0.199}], "agreement": {"margin": 0.03, "all methods": {"on_each_member's_sign": {"agree": 0, "disagree": 2}, "on_each_pair's_order": {"agree": 1, "disagree": 0}}, "r²SCAN against r²SCAN+rVV10": {"on_each_member's_sign": {"agree": 1, "disagree": 1}, "on_each_pair's_order": {"agree": 1, "disagree": 0}, "mean_difference": 0.119, "mean_absolute_difference_as_percent_of_the_mean_size": 95.2, "mean_absolute_difference_in_changes_between_members_as_percent_of_their_mean_size": 5.4}, "PBEsol against r²SCAN+rVV10": {"on_each_member's_sign": {"agree": 2, "disagree": 0}, "on_each_pair's_order": {"agree": 1, "disagree": 0}, "mean_difference": -0.0495, "mean_absolute_difference_as_percent_of_the_mean_size": 39.6, "mean_absolute_difference_in_changes_between_members_as_percent_of_their_mean_size": 6.3}, "LDA against r²SCAN+rVV10": {"on_each_member's_sign": {"agree": 2, "disagree": 0}, "on_each_pair's_order": {"agree": 1, "disagree": 0}, "mean_difference": -0.364, "mean_absolute_difference_as_percent_of_the_mean_size": 291.2, "mean_absolute_difference_in_changes_between_members_as_percent_of_their_mean_size": 16.1}, "one-shot HSE06 against r²SCAN+rVV10": {"on_each_member's_sign": {"agree": 0, "disagree": 2}, "on_each_pair's_order": {"agree": 1, "disagree": 0}, "mean_difference": 0.275, "mean_absolute_difference_as_percent_of_the_mean_size": 220.0, "mean_absolute_difference_in_changes_between_members_as_percent_of_their_mean_size": 10.7}, "HSE06 against r²SCAN+rVV10": {"on_each_member's_sign": {"agree": 0, "disagree": 2}, "on_each_pair's_order": {"agree": 1, "disagree": 0}, "mean_difference": 0.262, "mean_absolute_difference_as_percent_of_the_mean_size": 209.2, "mean_absolute_difference_in_changes_between_members_as_percent_of_their_mean_size": 11.6}}}]}